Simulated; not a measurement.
{"fragment": "Ti(N(CH3)2)4", "formula": "TiC8H24N4", "face": "Ti₅Si₃(0001)", "about": "Part of a network of reactions for the thermal atomic layer deposition of Ti5Si3 on itself. The slab was cut from the crystal at rev-vdW-DF2's lattice (a = 7.444, c = 5.105 Å), and is 7.7 Å thick, with its lowest 53% of atoms held and Si and Ti outermost. In rev-vdW-DF2 it had the lowest surface energy of 13 endings of 3 low-index faces that aren't polar, each in its smallest cell, at chemical potentials midway between those of the film's equilibria with its two neighbouring solids. It's a magnet in rev-vdW-DF2, with up to 0.3 μB on an atom, and the learned potentials that proposed its structures take no spin. In rev-vdW-DF2's tests of this slab with Cl, CO and an adatom, a finer k-mesh than the energies' moved an energy of adsorption by up to 0.005 eV (0.2%), and more held layers by 0.08 eV (3.8%), where the percentages are of those energies' mean size. The moments lie in the slab's held underside, and the calculated crystal has none. They vary by a few μB a cell with the method and the k-mesh, at little cost in energy. r²SCAN+rVV10 would make the clean slab a stronger magnet, and 10 meV an atom lower than without spin, but that state isn't used.", "method": "Plane-wave PAW DFT. rev-vdW-DF2 made the structures and vibrations, from starts that learned potentials proposed, and r²SCAN+rVV10, optB88-vdW and RPBE are single points on those structures. optB88-vdW is close kin to rev-vdW-DF2, so their agreement shows little, and RPBE has no dispersion, so it binds large fragments too weakly. A star marks what is adsorbed. Each fragment is alone in its cell on a clean face, where a film that grows is crowded and rough. Energies are electronic, with no zero-point energy unless they say so. The slab is Ti54Si36, with its lowest 48 atoms held, in a cell of 1.44 nm² by 27.5 Å, with a dipole correction. Its k-mesh is 2×2 shifted for structures and 2×2 shifted for energies, which are extrapolated from a Gaussian smearing of 0.2 eV. Each energy had a search for lower electronic states. rev-vdW-DF2's also tested for a magnet, and the other methods have spin only where it found one. Free molecules and solids were relaxed in rev-vdW-DF2 too, in cells and meshes of their own, and each method has one cutoff for them and the slab. Atoms count as bonded within 1.22 times the sum of their covalent radii plus 0.1 Å, and hollows of different stacking aren't told apart. Wavenumbers are with the slab held still, so by the reduced mass the stretch of a bond to one of its atoms is too low, by up to about half where that atom is much the lighter.", "search": "The learned potential PET-MAD relaxed 112 starts, which were made by bringing the free molecule down onto the face, and as that could put its centre on the slab, 72 more that were docked. It then tried 96 changes to the lowest. Another learned potential relaxed 144 more starts. DFT relaxed 4 of the proposed structures.", "known_errors": ["Against 9 binding energies of H, O and small molecules on Ru, Rh and Ir, derived from measurements, the mean absolute error was 0.33 eV (29% of the mean size) in rev-vdW-DF2, 0.49 (43%) in r²SCAN+rVV10, 0.33 (29%) in optB88-vdW and 0.29 (25%) in RPBE. In rev-vdW-DF2, all of them were too strong. RPBE's error is mostly that of NH₃ and two alkanes, which it binds too weakly or not at all. In rev-vdW-DF2, 7 differences between them of over 0.2 eV (0.61 on average) were 25% off, and 100% had the right sign. So rev-vdW-DF2 missed our pass mark (0.2 eV and 25%, with differences under 50% off and 85% right in sign). Trends between faces are barely tested. No measured case had a halogen, a precursor or a large ligand, or was on Mo or a compound.", "In all 26 whole reactions that were checked against tabulated enthalpies (of metal halides, carbonyls and RuO₄), all four methods put the way from the gaseous precursor to the film too far uphill, by a mean 1.6 to 1.9 eV a molecule (47% to 57% of the mean size). Their spread doesn't show this error, and how it's shared among the steps is unknown.", "A random 75 early fragments were searched again, about three times as hard and from another seed. In rev-vdW-DF2 that found a state over 0.1 eV lower (3% of a mean formation energy) in 6 of them, by at most 0.8 eV. The larger ones among them had had about 50 to 65 starts on PET-MAD, where later ones have 112."], "adsorption_energy_eV": {"reaction": "Ti(N(CH3)2)4(g) → Ti(N(CH3)2)4*", "rev-vdW-DF2": -3.28, "r²SCAN+rVV10": -3.59, "optB88-vdW": -3.38, "RPBE": -0.52, "range": "3.07 eV, 114% of their mean size (0.31 eV without RPBE)", "signs": "agree"}, "formation_energy_eV": {"reaction": "Ti(solid) + 8 CH4(g) + 4 NH3(g) → Ti(N(CH3)2)4* + 10 H2(g)", "rev-vdW-DF2": 2.52, "r²SCAN+rVV10": 3.09, "optB88-vdW": 2.08, "RPBE": 7.21, "range": "5.13 eV, 138% of their mean size (1.01 eV without RPBE)", "signs": "agree"}, "desorption": {"about": "Whole, by detailed balance with an ideal gas, assuming that every collision sticks with no barrier, on 15 sites a nm². It may react sooner. The adsorbate's atoms vibrate harmonically on a rigid slab, with imaginary modes and those under 50 cm⁻¹ raised to that, which understates the entropy of what is loosely bound.", "°C": [200, 300, 400], "rev-vdW-DF2_zero_point_change_on_adsorbing_eV": 0.15, "free_energy_of_adsorption_at_10_Pa_eV": {"rev-vdW-DF2": [-1.34, -0.96, -0.58], "r²SCAN+rVV10": [-1.66, -1.27, -0.9], "optB88-vdW": [-1.44, -1.06, -0.68]}, "log10_rate_constant_per_s": {"rev-vdW-DF2": [-10.6, -4.8, -0.7], "r²SCAN+rVV10": [-13.9, -7.5, -3.0], "optB88-vdW": [-11.6, -5.6, -1.4], "range": [3.3, 2.7, 2.3]}, "unbound_at_this_structure_or_too_weakly_bound_for_a_rate_in": ["RPBE"]}, "in_rev-vdW-DF2": {"bonded": "Ti to 3 Ti; N to 1 Ti (×3)", "bonds_to_the_slab_Å": {"Ti1–Ti(s)": [3.03, 3.03, 3.08], "N6–Ti(s)": [2.22], "N15–Ti(s)": [2.15], "N33–Ti(s)": [2.16]}, "own_bonds_Å": {"Ti1–N6": 2.07, "C2–N6": 1.49, "N6–C7": 1.49, "Ti1–N15": 2.1, "C11–N15": 1.48, "N15–C16": 1.48, "Ti1–N24": 1.99, "C20–N24": 1.46, "N24–C25": 1.46, "Ti1–N33": 2.1, "C29–N33": 1.48, "N33–C34": 1.48}, "bader_charge_e": "not given, as its basins were doubtful", "work_function_eV": {"clean": 4.54, "with_it": 3.59}, "d_band_centre_of_the_bonded_atoms_when_clean_eV": 0.95, "moment_of_the_cell_μB": {"clean": 1.9, "with_it": 1.35}, "largest_move_of_a_slab_atom_Å": 0.26, "wavenumbers_cm-1": "53 64 66 86 93 102 115 133 138 149 156 171 180 197 202 213 220 223 235 238 244 257 269 281 288 292 306 319 330 340 357 411 421 445 457 498 502 506 537 868 882 885 933 984 992 995 1032 1053 1055 1057 1059 1065 1071 1073 1099 1102 1105 1108 1110 1177 1181 1185 1214 1368 1371 1377 1381 1393 1398 1400 1402 1407 1410 1411 1413 1419 1422 1425 1427 1436 1437 1439 1445 1447 1452 1459 1461 2844 2851 2869 2877 2879 2881 2895 2898 2899 2906 2932 2932 2947 2949 2957 2959 3019 3030 3030 3031 3053 3059 3065 3081", "poses_and_their_eV_above_it_on_the_structures_mesh": [["Ti to 3 Ti; N to 1 Ti (×3)", 0.0], ["Ti to 3 Si and 4 Ti; N to 1 Ti (×3); C to 1 Ti (×2); H to 1 Ti (×2)", 0.52], ["Ti to 3 Si and 4 Ti; C to 1 Ti (×3); H to 1 Ti (×3); N to 1 Ti (×3)", 0.61], ["Ti to 2 Ti; N to 1 Ti (×2)", 0.7]], "structure_Å": "Ti1 0.00 0.00 2.49; C2 -1.14 -2.85 2.76; H3 -1.29 -2.71 3.85; H4 -2.07 -2.59 2.24; H5 -0.96 -3.92 2.57; N6 0.01 -2.06 2.25; C7 1.23 -2.71 2.78; H8 1.35 -3.71 2.33; H9 1.18 -2.84 3.88; H10 2.13 -2.14 2.54; C11 1.79 2.39 2.74; H12 2.60 2.99 2.28; H13 0.85 2.91 2.51; H14 1.95 2.37 3.82; N15 1.81 1.02 2.18; C16 2.99 0.37 2.80; H17 3.22 -0.59 2.32; H18 2.82 0.22 3.88; H19 3.88 1.01 2.67; C20 0.00 -0.86 5.42; H21 0.00 -1.84 4.94; H22 -0.88 -0.81 6.09; H23 0.90 -0.81 6.08; N24 0.00 0.24 4.47; C25 -0.02 1.47 5.24; H26 -0.04 2.36 4.61; H27 0.87 1.54 5.90; H28 -0.91 1.50 5.91; C29 -2.91 0.20 2.83; H30 -2.80 0.22 3.93; H31 -3.90 0.62 2.56; H32 -2.92 -0.84 2.48; N33 -1.83 0.98 2.19; C34 -1.96 2.34 2.74; H35 -2.91 2.80 2.39; H36 -1.15 3.00 2.41; H37 -2.00 2.32 3.84; Ti(s) -0.01 -1.85 0.04; Ti(s) -1.58 0.87 0.05; Ti(s) 1.56 0.87 0.04"}, "notes_on_the_results": {"doubts": ["It has no spin in r²SCAN+rVV10, which would make the slab a stronger magnet. Its energy includes rev-vdW-DF2's change with spin less the clean slab's, of 0.00 eV."]}, "run_times": ["a search for a fragment's poses with the learned potential PET-MAD (127 atoms): 2,457 s on 16 vCPUs (AMD EPYC).", "relaxations with a learned potential, and not DFT (127 atoms): 20 s on one shared H100.", "rev-vdW-DF2 relaxation of a slab, 5 runs (90 to 127 atoms): 550 to 1,590 s each on 16 vCPUs (AMD EPYC, Intel Xeon).", "rev-vdW-DF2 single point on a slab, with a search for lower electronic states, 5 runs (90 to 127 atoms): 37 to 3,697 s each on 16 vCPUs (AMD EPYC, Intel Xeon).", "r²SCAN+rVV10 single point on a slab, with a search for lower electronic states, 2 runs (90 to 127 atoms): 142 to 155 s each on 16 vCPUs (AMD EPYC).", "optB88-vdW single point on a slab, with a search for lower electronic states, 2 runs (90 to 127 atoms): 834 to 1,167 s each on 16 vCPUs (AMD EPYC).", "RPBE single point on a slab, with a search for lower electronic states, 2 runs (90 to 127 atoms): 937 to 1,235 s each on 16 vCPUs (AMD EPYC).", "rev-vdW-DF2 force constants of an adsorbate by finite differences in the DFT code, 7 runs (127 atoms): 1,642 to 6,200 s each on 16 vCPUs (AMD EPYC, Intel Xeon)."]}